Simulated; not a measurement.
{"compound": "Al3(CH2SiMe3)6H3", "formula": "C24H69Al3Si6", "g_per_mol": 607.3, "ligands_with_charges_guessed_from_their_bond_lengths": {"CH2SiMe3": "C[Si](C)(C)[CH2-], bound by 1 C", "H": "[H-], bound by 1 H to 2 metal atoms"}, "crystal": "The start is a measured structure (at 173 K, Schädle et al., 2015, doi:10.1021/acs.organomet.5b00013; COD 4085798). Some of its sites were disordered, and only one of each was kept. As it's used here, it's in P2_1/c and is made of molecules, with 4 C24H69Al3Si6 in a primitive cell.", "method": "Plane-wave PAW DFT in VASP 6.6.1, at 520 eV, without spin–orbit coupling. rev-vdW-DF2 relaxed the crystal, with its cell and in its starting symmetry unless a mode at Γ proved clearly unstable, and the free molecule. r²SCAN-D4, r²SCAN+rVV10 and, in all but the dearest crystals, PBE0-D4 are single points on those structures. The compound is taken to stay this crystal and to evaporate whole: melting, other crystal forms, the loss of a ligand and decomposition weren't calculated, so a value doesn't show that it can be sublimed. Each molecule is in a cube that keeps it over 9 Å from its images, with a dipole correction. The crystal's k-mesh is 2×1×1 for its energies, in a primitive cell of 11.1×19.0×19.6 Å, and repeats over at least 10.5 Å for its relaxation. PBE0's exact exchange is cut off at 7 Å in both phases. No other size of molecule was tried in the vapour. Its vibrations weren't calculated, so it has no vapour pressure, and the crystal's stability is untested.", "known_errors": ["In a check against measurements, rev-vdW-DF2 met our marks for enthalpies and temperatures, but missed our mark for changes between like compounds. They're mostly halides, carbonyls, cyclopentadienyls and β-diketonates, with no amide or alkoxide. Some vibrations, single points and gases' shapes were redone after its first scores.", "On 69 measured crystals the enthalpy's mean error was 13% in rev-vdW-DF2, 13% in r²SCAN-D4, 19% in r²SCAN+rVV10 and 11% in PBE0-D4, with biases of +8%, +3%, +17% and +3%. Part of that is the measurements', as two of one compound differ by 13% on average, in the 39 that have several. In rev-vdW-DF2 the change between 92 like pairs was off by 14 kJ/mol (81% of its mean size), with the right sign in 40 of the 53 changes of 10 kJ/mol or more.", "On 29, the kelvins at which a measured pressure is reached were off by 8%, 12%, 8% and 12%, in that order of methods, and the pressures by a mean 1.0, 1.6, 1.0 and 1.7 powers of ten. For the 16 metal-organics, hypothetical packings included, log10 of the calculated pressure over the measured one averaged +1.2, +1.9, +0.1 and +2.4, and 9 M(acac)3's entropies of sublimation were 12 to 20% too high, which r²SCAN+rVV10's high enthalpies offset.", "Hypothetical packings were off by 24% in 25 enthalpies and 15% in 6 temperatures, in rev-vdW-DF2. The worst temperature, ZrBr4's, was off by -44%.", "A second DFT program, our DFT code, repeated 44 early crystals' static energies on the same structures. It differed by a mean 1.5% in r²SCAN+rVV10, but was always lower in rev-vdW-DF2: by 4 to 7% for compounds with carbon, and by up to 18% for halides.", "In small crystals, 680 eV (six tested) or finer grids (five) moved the static energies by 0.6% at most. Another 3 Å on the least vacuum and the mesh's least repeat (eleven) moved them by up to 0.3%, or 2% in SbI3. A larger cell for the vibrations moved six crystals' entropies by up to 1.6%, and their lowest optical modes by up to 7%, but in 39 whose first cell had forces of over 0.04 eV/Å it moved the entropy by up to 6%, and in 17 of those a low mode by 10 to 58%. ", "For a random 30 early molecules of over 35 atoms, a longer search of the gas's shapes, from another seed, gained at most 0.6 kJ/mol (0.3% of the static energy). "], "spin": {"net_unpaired_electrons": "0", "about": "No other spin of the crystal's own molecule was calculated. The monomer's spin was chosen separately."}, "sublimation": [{"change": "Al3(CH2SiMe3)6H3, crystal → Al3(CH2SiMe3)6H3, gas", "static_energy_kJ_per_mol": {"rev-vdW-DF2": 170.8, "r²SCAN-D4": 142.0, "r²SCAN+rVV10": 160.3, "PBE0-D4": 143.9, "range": "28.8 kJ/mol, 19% of their mean size"}, "enthalpy_at_298_K_kJ_per_mol_guessed_as_2RT_less": {"rev-vdW-DF2": 165.8, "r²SCAN-D4": 137.0, "r²SCAN+rVV10": 155.4, "PBE0-D4": 139.0, "range": "28.8 kJ/mol, 19% of their mean size"}}, {"change": "1/3 Al3(CH2SiMe3)6H3, crystal → AlC8H23Si2 (the monomer), gas", "static_energy_kJ_per_mol": {"rev-vdW-DF2": 150.9, "r²SCAN-D4": 147.0, "r²SCAN+rVV10": 153.5, "PBE0-D4": 147.3, "range": "6.5 kJ/mol, 4% of their mean size"}, "enthalpy_at_298_K_kJ_per_mol_guessed_as_2RT_less": {"rev-vdW-DF2": 146.0, "r²SCAN-D4": 142.1, "r²SCAN+rVV10": 148.6, "PBE0-D4": 142.4, "range": "6.5 kJ/mol, 4% of their mean size"}}], "parts_of_the_first_static_energy_kJ_per_mol": {"parting_the_rigid_molecules_in_rev-vdW-DF2": 185.3, "their_relaxing_in_the_gas_in_rev-vdW-DF2": -14.5, "the_D4_term_of_r²SCAN-D4": 113.6, "the_D4_term_of_PBE0-D4": 177.7}, "in_rev-vdW-DF2": {"mean_bonds_Å": {"measured": {"Al–C": 1.941}, "relaxed_crystal": {"Al–C": 1.963}, "gas": {"Al–C": 1.961}}, "crystal": {"density_g_per_cm3": 0.976, "short_contacts_between_molecules_Å": {"H···H": 2.19, "C···H": 2.77, "Si···H": 3.42}, "space_group": "P2_1/c", "hall_symbol": "-P 2ybc", "cell_Å_and_degrees": [11.114, 18.999, 22.488, 90.0, 119.456, 90.0], "fractional_sites": "Si 0.5733 0.5578 0.6271; Si 0.0555 0.6033 0.6383; Si 0.9262 0.9806 0.6060; Si 0.5803 0.8054 0.4142; Si 0.0616 0.8026 0.8754; Si 0.4720 0.8551 0.6866; Al 0.7969 0.6776 0.6442; Al 0.7631 0.8319 0.5787; Al 0.7933 0.8140 0.7268; C 0.3983 0.5195 0.5669; C 0.5716 0.5896 0.7063; C 0.7059 0.4862 0.6477; C 0.9181 0.5632 0.5561; C 0.1942 0.5345 0.6826; C 0.1333 0.6823 0.6191; C 0.8322 0.0190 0.5173; C 0.8266 0.0072 0.6504; C 0.1063 0.0173 0.6546; C 0.7203 0.8485 0.4029; C 0.6095 0.7072 0.4200; C 0.4097 0.8278 0.3366; C 0.9811 0.8510 0.9203; C 0.2550 0.8119 0.9282; C 0.0201 0.7059 0.8721; C 0.4783 0.9466 0.6560; C 0.3533 0.8563 0.7242; C 0.4009 0.7930 0.6115; C 0.6171 0.6327 0.5869; C 0.9797 0.6330 0.6927; C 0.9339 0.8822 0.6010; C 0.5847 0.8384 0.4941; C 0.9908 0.8358 0.7854; C 0.6503 0.8279 0.7529; H 0.3154 0.5590 0.5515; H 0.3732 0.4746 0.5900; H 0.3953 0.5001 0.5199; H 0.6699 0.6148 0.7428; H 0.5537 0.5460 0.7335; H 0.4882 0.6285 0.6927; H 0.7111 0.4730 0.6012; H 0.6801 0.4373 0.6654; H 0.8104 0.5023 0.6869; H 0.8690 0.5178 0.5661; H 0.9625 0.5445 0.5246; H 0.8352 0.6008 0.5246; H 0.2786 0.5544 0.7314; H 0.2387 0.5186 0.6503; H 0.1519 0.4869 0.6937; H 0.1858 0.6673 0.5903; H 0.2104 0.7080 0.6668; H 0.0544 0.7222 0.5889; H 0.8273 0.0770 0.5191; H 0.7250 0.9995 0.4895; H 0.8825 0.0052 0.4872; H 0.8278 0.0648 0.6564; H 0.8696 0.9838 0.7018; H 0.7172 0.9911 0.6208; H 0.1058 0.0750 0.6593; H 0.1618 0.9947 0.7063; H 0.1667 0.0045 0.6291; H 0.7119 0.9063 0.4022; H 0.7117 0.8326 0.3538; H 0.8249 0.8342 0.4436; H 0.7153 0.6945 0.4605; H 0.5973 0.6861 0.3717; H 0.5369 0.6790 0.4317; H 0.3222 0.7994 0.3357; H 0.4112 0.8150 0.2890; H 0.3888 0.8846 0.3358; H 0.8692 0.8414 0.8967; H 0.9969 0.9083 0.9205; H 0.0289 0.8337 0.9740; H 0.2933 0.7840 0.9773; H 0.2874 0.8673 0.9396; H 0.3071 0.7893 0.9017; H 0.0700 0.6752 0.8485; H 0.9080 0.6960 0.8422; H 0.0562 0.6847 0.9238; H 0.5344 0.9829 0.6993; H 0.3732 0.9675 0.6241; H 0.5305 0.9473 0.6251; H 0.3499 0.8048 0.7460; H 0.2470 0.8705 0.6856; H 0.3894 0.8955 0.7657; H 0.4612 0.7964 0.5846; H 0.2926 0.8059 0.5744; H 0.4036 0.7379 0.6274; H 0.5356 0.6735 0.5701; H 0.6156 0.6132 0.5401; H 0.0540 0.6696 0.7319; H 0.9702 0.5875 0.7209; H 0.0140 0.8625 0.6515; H 0.9691 0.8683 0.5642; H 0.5040 0.8103 0.5000; H 0.5542 0.8948 0.4866; H 0.0516 0.8124 0.7634; H 0.0073 0.8934 0.7866; H 0.6438 0.7779 0.7766; H 0.6894 0.8680 0.7939; H 0.8100 0.7452 0.5970; H 0.7787 0.7274 0.7030; H 0.7324 0.8470 0.6457"}, "gas": {"Al3(CH2SiMe3)6H3": {"search": "The learned potential OrbMol-v2 relaxed 40 shaken starts, with any groups turned, and no other isomer tried. DFT relaxed the shape that it has in the crystal's start, and the potential's lowest. The second ended lower, by 0.4 kJ/mol.", "ligand_atoms_at_bonding_distance": "Al has 2 C and 2 H (×3)", "dipole_D": 0.17, "structure_Å": "Si 2.065 2.184 3.383; Si 2.802 2.628 -1.890; Si -1.518 -3.238 -2.893; Si 2.794 -3.458 0.149; Si -2.843 3.022 -1.520; Si -3.112 -1.138 2.766; Al 1.079 1.219 0.485; Al 0.233 -1.655 -0.674; Al -1.923 0.445 0.169; C 2.510 1.535 5.095; C 0.353 2.979 3.470; C 3.319 3.495 2.868; C 4.371 2.081 -0.997; C 3.124 4.285 -2.728; C 2.353 1.358 -3.211; C -1.303 -4.800 -1.856; C -3.170 -2.446 -2.436; C -1.566 -3.724 -4.713; C 2.665 -4.717 -1.248; C 3.848 -2.004 -0.436; C 3.653 -4.262 1.621; C -4.716 2.825 -1.460; C -2.355 4.034 -3.033; C -2.296 3.966 0.024; C -3.245 -2.810 1.902; C -4.433 -1.045 4.108; C -1.415 -1.001 3.580; C 2.070 0.791 2.120; C 1.385 2.778 -0.666; C -0.112 -2.033 -2.565; C 1.083 -2.850 0.628; C -2.062 1.311 -1.585; C -3.335 0.247 1.517; H 1.783 0.777 5.429; H 2.522 2.343 5.845; H 3.506 1.062 5.094; H 0.323 3.760 4.246; H -0.424 2.236 3.716; H 0.065 3.455 2.516; H 3.344 4.326 3.592; H 3.080 3.922 1.881; H 4.335 3.071 2.810; H 4.630 2.779 -0.183; H 5.228 2.045 -1.690; H 4.265 1.077 -0.556; H 2.227 4.639 -3.262; H 3.945 4.215 -3.460; H 3.398 5.056 -1.990; H 3.147 1.282 -3.972; H 1.422 1.641 -3.731; H 2.201 0.353 -2.785; H -2.093 -5.532 -2.089; H -1.361 -4.589 -0.775; H -0.332 -5.284 -2.049; H -4.002 -3.139 -2.646; H -3.350 -1.526 -3.016; H -3.222 -2.187 -1.366; H -2.394 -4.421 -4.922; H -1.698 -2.840 -5.356; H -0.628 -4.218 -5.015; H 2.053 -5.583 -0.948; H 3.662 -5.094 -1.529; H 2.208 -4.282 -2.152; H 3.427 -1.521 -1.335; H 4.870 -2.330 -0.688; H 3.929 -1.235 0.350; H 4.660 -4.624 1.354; H 3.075 -5.122 1.996; H 3.763 -3.547 2.452; H -5.028 2.250 -0.573; H -5.089 2.293 -2.351; H -5.220 3.803 -1.418; H -2.823 5.032 -3.022; H -2.659 3.529 -3.964; H -1.262 4.179 -3.075; H -1.205 4.114 0.052; H -2.588 3.446 0.953; H -2.766 4.963 0.049; H -4.202 -2.909 1.364; H -3.189 -3.633 2.633; H -2.433 -2.959 1.173; H -4.382 -0.086 4.648; H -4.314 -1.854 4.847; H -5.443 -1.131 3.676; H -0.601 -1.112 2.844; H -1.278 -1.786 4.343; H -1.285 -0.026 4.079; H 1.627 -0.111 2.581; H 3.119 0.540 1.874; H 0.468 3.011 -1.237; H 1.573 3.649 -0.008; H -0.329 -1.087 -3.096; H 0.813 -2.440 -3.016; H 1.160 -2.316 1.594; H 0.430 -3.726 0.807; H -1.058 1.374 -2.045; H -2.672 0.679 -2.258; H -3.422 1.209 2.059; H -4.298 0.103 0.990; H 1.031 -0.137 -0.571; H -0.572 1.140 0.964; H -1.241 -1.121 0.008"}, "AlC8H23Si2 (the monomer)": {"search": "The learned potential OrbMol-v2 relaxed 40 shaken starts, with its groups turned and its ligands swung about the metal. DFT relaxed the shape that it has in the crystal's start, and the potential's lowest. They ended within 0.3 kJ/mol.", "net_unpaired_electrons": 0, "ligand_atoms_at_bonding_distance": "Al has 2 C and 1 H", "dipole_D": 0.84, "structure_Å": "Si 1.699 1.752 0.978; Si -1.882 -1.370 -1.222; Al 0.588 -1.226 0.784; C 3.232 2.809 0.695; C 1.538 1.402 2.829; C 0.178 2.705 0.406; C -1.559 0.177 -2.248; C -3.709 -1.812 -1.332; C -0.869 -2.798 -1.937; C 1.809 0.118 0.052; C -1.351 -1.072 0.559; H 1.187 -2.477 1.583; H 4.142 2.290 1.038; H 3.166 3.766 1.238; H 3.362 3.037 -0.375; H 0.607 0.857 3.068; H 1.518 2.336 3.413; H 2.382 0.798 3.201; H 0.232 2.931 -0.672; H 0.090 3.663 0.944; H -0.751 2.139 0.579; H -2.132 1.036 -1.864; H -1.854 0.020 -3.298; H -0.494 0.459 -2.240; H -3.932 -2.727 -0.759; H -4.019 -1.986 -2.375; H -4.336 -1.003 -0.925; H -1.183 -3.036 -2.966; H -0.984 -3.715 -1.336; H 0.209 -2.560 -1.979; H 2.843 -0.265 0.114; H 1.595 0.314 -1.015; H -1.849 -1.811 1.213; H -1.712 -0.071 0.860"}}}, "run_times": ["r²SCAN single point on a molecule, to choose its spin, in VASP (102 atoms): 110 s on 32 vCPUs (AMD EPYC).", "rev-vdW-DF2 relaxation of a crystal and its cell in VASP (408 atoms): 2,936 s on 32 vCPUs (AMD EPYC).", "single points on a crystal, up to r²SCAN+rVV10, in VASP (408 atoms): 1,548 s on 32 vCPUs (Intel Xeon).", "single points on a crystal, up to PBE0, in VASP (408 atoms): 5,468 s on 32 vCPUs (AMD EPYC).", "rev-vdW-DF2 single point on a molecule in its crystal's shape, in VASP (102 atoms): 269 s on 32 vCPUs (AMD EPYC).", "a search of a molecule's shapes, with the learned potential OrbMol-v2, 3 runs (34 to 102 atoms): 99 to 461 s each on 8 vCPUs (AMD EPYC).", "rev-vdW-DF2 relaxation of a molecule in VASP, 2 runs (102 atoms): 1,384 to 3,030 s each on 32 vCPUs (Intel Xeon).", "single points on a molecule, up to r²SCAN+rVV10, in VASP (102 atoms): 862 s on 32 vCPUs (AMD EPYC).", "single points on a molecule, up to PBE0, in VASP (102 atoms): 1,342 s on 32 vCPUs (Intel Xeon).", "r²SCAN single point on a molecule, to choose its spin, in VASP (34 atoms): 40 s on 16 vCPUs (AMD EPYC).", "rev-vdW-DF2 relaxation of a molecule in VASP, 2 runs (34 atoms): 431 to 505 s each on 16 vCPUs (Intel Xeon).", "single points on a molecule, up to r²SCAN+rVV10, in VASP (34 atoms): 229 s on 16 vCPUs (AMD EPYC).", "single points on a molecule, up to PBE0, in VASP (34 atoms): 157 s on 16 vCPUs (Intel Xeon)."]}